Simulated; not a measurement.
{"formula": "LuTaO4", "space_group": "C2/c", "property": "point defect", "of": {"defect": "Gd on Lu's site"}, "method": {"name": "r²SCAN supercell at one k-point, searched from several starting structures in PBEsol, relaxed in VASP, given its energies by single points in our DFT code, corrected for its size, and set against HSE06's band edges, with the 4f electrons of Gd held in the core, as many as Gd³⁺ has, but only in VASP", "program": "VASP 6.6.1 for the supercells' structures, with our DFT code for their energies, our DFT code for the band edges and the permittivity, and pydefect 0.10.1 for the correction", "known_error": "This sort of defect wasn't checked systematically, but donors' levels deeper than 0.1 eV were 0.4 eV from measured ones on average, and anion vacancies' 0.6 eV; any level at which the 4f shell of Gd gains or loses an electron is missing, and so is any charge that needs one; formation energies were 0.5 eV off for Schottky and Frenkel pairs, nearly all in halides, and a like calculation of neutral oxygen vacancies was 0.8 eV off. All those tests but the oxygen vacancies' had VASP's energies for the supercells, and not our DFT code's. The cells weren't relaxed again in our DFT code, which would usually change the energies only slightly."}, "notes": ["Charges from +2 to −2 were calculated, in a supercell of 60 atoms whose images lie 9.7 Å apart. There, at one mean-value k-point, away from Γ, VASP relaxed 15 defect structures with PBEsol, and then, with r²SCAN, the best at each charge that the defect held. A relaxation stops, often at its first step in the second functional, once it is predicted to gain under 4 meV more in the first or 8 meV in the second, and that gain is counted. One that runs out of steps may have up to 50 meV left. The size correction (after Kumagai and Oba) uses a static permittivity of 14 to 29 by axis.", "O₂ is taken as no richer than at 1000 K and 1 bar, and all else is at 0 K.", "An electron that might trap itself beside it wasn't sought. Only the nearest neighbours are listed, so longer bonds may be left out. In such a compound of Ta, HSE06's gap may be too wide as well as too narrow, and the levels' depths err with it. The edges' error also passes into the formation energies of charged states, and of those with a shallow or localised carrier.", "The remaining notes are on the crystal's structure and ground state.", "In a wide-gap oxide of Ti, V, Nb, Ta, Mo or W, the gap in r²SCAN is typically 0 to 15% below the measured edge of absorption, by our tests."], "caution": "Some of these results are doubtful; see the notes after them.", "values": {"host_band_gap_eV": 5.72, "stable_charges": [0], "transition_levels": [], "formation_energy_with_fermi_level_at_valence_band_top_eV": {"0": 0.13}, "formation_energy_with_fermi_level_in_mid_gap_eV": 0.13, "growth_for_these_energies": {"favours_the_defect": "most", "chemical_potentials_from_elements_at_0_K_eV": {"Gd": -2.65, "Lu": -2.7}, "in_equilibrium_with": ["solid GdTaO₄ from the Materials Project"]}}, "structure": {"cell": {"a": 6.918, "b": 10.831, "c": 5.025, "beta": 131.04}, "sites": [["Lu", "4e", 0, 0.1314, 0.25], ["Ta", "4e", 0, 0.6033, 0.25], ["O", "8f", 0.1612, 0.2887, 0.6608], ["O", "8f", 0.246, 0.4684, 0.2173]], "relaxed_in": "r²SCAN", "starting_structure": "a calculated one from the Materials Project"}, "ground_state": {"method": "r²SCAN", "program": "our DFT code", "energy_above_hull_meV_per_atom": 0, "magnetic_order": "none"}, "notes_on_the_results": {"notes": ["Aligned by the mean electrostatic potential, HSE06's valence-band top lies 0.74 eV below r²SCAN's, and its conduction-band bottom 0.37 eV above r²SCAN's, whose gap is 4.60 eV with the supercell's settings. These values leave out spin–orbit coupling, which narrows the ground state's gap by 0.05 eV. Unless it is said below, a deep level stays put while those edges move, so its depth changes by that edge's shift.", "The formation energies and levels are from single points in our DFT code with r²SCAN, at the same k-point, on the structures that VASP relaxed: the perfect cell's and the defect's at charges of +2 and 0. The elements' energies are our DFT code's too, as the chemical potentials are. The structures, the spins, the orbitals that decide which states count, the trapped hole's binding and the relaxation that follows a capture are VASP's. So are r²SCAN's own gap and band edges above, and the energy by which the perfect crystal traps a carrier, which therefore compares only roughly with the energies here. In our DFT code, Gd's seven 4f electrons are in the valence, with their spins parallel to any others.", "At a charge of 0, it has 8 O at 2.30 to 2.43 Å, where Lu had 8 O at 2.25 to 2.42 Å. At a charge of +1 the defect has the localised hole. It is shared by two O, which close from 2.86 to 2.50 Å and hold 38% and 36% of its orbital.", "The following capture's numbers are only for information, and aren't settled, since the energy of one of its two charges isn't. At a charge of +1 the defect can capture an electron from the conduction-band bottom, which frees 5.32 eV. The atoms then move, by 2.6 amu^½ Å in mass-weighted distance, and give 1.02 eV to phonons, so the emission peaks at 4.30 eV. Of that relaxation, 0.34 eV is the correction for the cell's size, mostly for the ions' polarisation beyond it. The motion and its forces are only those within the cell. By the forces that set off that motion, the phonons' mean energy is 54 meV, and so the Huang–Rhys factor is 19. That makes the band 0.55 eV wide at half its height in the cold, and 0.63 eV at 300 K. The two states' parabolas cross 4.5 eV up, which is the classical barrier to capture without light. Any error in HSE06's gap passes into these energies.", "In VASP the 4f electrons of Gd are held in the core, so any band edge, level or trapping that they would bring is left out.", "A hole traps itself beside it by 0.40 eV, and in the perfect crystal by 0.37 eV, both by VASP, so the defect hardly binds it, and the energy and levels at a charge of +1 aren't counted.", "These numbers aren't settled, and are only for information. With the Fermi level at the valence-band top, the formation energy came out at 0.70 eV at a charge of +2 and −0.27 eV at +1. A localised carrier's energy is from an orbital of the distorted cell without it, and moves with its band edge from r²SCAN to HSE06. Counted from the valence-band top, the runs put the level (+1/0) at 0.40 eV.", "Another form of this crystal is 3 meV per atom lower, so this one may be unstable to a distortion that this supercell can't hold."]}, "run_times": {"this_property": ["Our DFT code, r²SCAN single point, 4 runs: from 8 s (12 atoms, 75 k-points) to 93 s (60 atoms, 1 k-point) on 4 vCPUs, summing to 3.6 min.", "Our DFT code, HSE06 single point with band energies (12 atoms, 45 k-points, bands at 4 k-points): 45 s on 16 vCPUs (AMD EPYC).", "Our DFT code, r²SCAN single point with band energies (12 atoms, 147 k-points, bands at 4 k-points): 12 s on 4 vCPUs (AMD EPYC).", "Our DFT code, r²SCAN DFPT Γ-point phonons, permittivity and Born charges with their ground state (12 atoms, 75 k-points, further k-points of its own for the field's response): 20 s on 16 vCPUs (AMD EPYC).", "pydefect, finite-size charge corrections, 20 runs: 2 to 4 s each on 4 vCPUs (AMD EPYC), summing to 56 s.", "Its runs, timed or not, include those on the perfect crystal, and any on an element, but not those behind its hull of competing phases."]}}